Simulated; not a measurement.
{"formula": "Fe4Ni15Sn", "space_group": "P4/mmm", "property": "relaxed structure and formation energy", "method": {"name": "r²SCAN", "program": "dft", "known_error": "On magnetic metals in our tests, it missed measured formation enthalpies by 0.08 eV per atom and volumes by 2% on average. Its competing phases and elements may have used any of our builds. Put on one zero, their energies agreed within 0.13 meV per atom in nine of ten, but about one magnetic run in fifty ended in another state."}, "notes": ["A learned potential took the relaxation's first steps, and DFT finished it. No distortion of lower symmetry was looked for, except any that an order of spins or orbitals brings, so the crystal may be unstable against one.", "The values with spin–orbit coupling rest on a further run, with no atom moved and the spins started along c. All the others leave it out.", "The hull is built from a list of measured and predicted phases of these elements, in the same method. Most of those were relaxed by a learned potential and then loosely by DFT, which in a few left the potential's cell as it was.", "In our tests the cohesive energies of 22 transition metals missed by 0.4 eV per atom on average, and a compound carries its elements' errors in proportion.", "The states at the Fermi level are averaged over about 0.1 eV.", "A label such as Fe1 counts that element's sites, in the structure's order.", "Our list of phases has no other structure of this formula, so none was compared.", "r²SCAN puts the magnetic metals Cr, Fe and Co too low in energy beside many of their compounds, so one that has been made can seem unstable, most of all where that element is among its competing phases. In our tests, the formation energies of CoSb, Co₂P, Zr₂Co, HfCo₂, FeGe, FeSi and Cr₃Si lay about 0.1 to 0.2 eV per atom above measured ones, but those of Pt's alloys with Cr or Fe (CrPt₃, FePt, FePt₃ and Fe₃Pt) lay about as far below. r²SCAN puts grey tin, the reference for Sn, about 0.1 eV per atom too far below white tin, the metal (against the real difference in Mehl et al., arXiv:2010.07168). So a metal's formation energy can be about 0.1 eV too high for each Sn atom, as our fit to measured intermetallics also finds, with a wide scatter. That changes its energy above the hull only where elemental Sn is a competing phase.", "r²SCAN can give a metal moments that are too large, or that the real one lacks, and can choose the wrong order."], "caution": "Some of these results are doubtful; see the notes after them.", "structure": {"cell": {"a": 3.559, "c": 17.701}, "sites": [["Fe", "2g", 0, 0, 0.2063], ["Fe", "2g", 0, 0, 0.402], ["Ni", "1c", 0.5, 0.5, 0], ["Ni", "2e", 0, 0.5, 0.5], ["Ni", "2h", 0.5, 0.5, 0.2063], ["Ni", "2h", 0.5, 0.5, 0.4022], ["Ni", "4i", 0, 0.5, 0.1101], ["Ni", "4i", 0, 0.5, 0.3044], ["Sn", "1a", 0, 0, 0]], "relaxed_in": "r²SCAN", "before_relaxation": {"source": "a calculated one from the Alexandria database", "space_group": "P4/mmm", "cell": {"a": 3.593, "c": 17.818}, "sites": [["Fe", "2g", 0, 0, 0.2063], ["Fe", "2g", 0, 0, 0.402], ["Ni", "1c", 0.5, 0.5, 0], ["Ni", "2e", 0, 0.5, 0.5], ["Ni", "2h", 0.5, 0.5, 0.2065], ["Ni", "2h", 0.5, 0.5, 0.4021], ["Ni", "4i", 0, 0.5, 0.1101], ["Ni", "4i", 0, 0.5, 0.3046], ["Sn", "1a", 0, 0, 0]]}}, "values": {"formation_energy_eV_per_atom": -0.118, "energy_above_hull_meV_per_atom": 13, "cohesive_energy_eV_per_atom": 4.7, "band_gap_eV": 0.0, "states_at_fermi_level_per_eV_per_atom": 0.57, "unenhanced_sommerfeld_coefficient_mJ_per_K2_per_mol_of_atoms": 1.34, "density_g_per_cm3": 9.05, "volume_Å3_per_atom": 11.21, "magnetic_order": "ferromagnetic", "kind_of_order_is_decided_in_this_method": false, "net_moment_μB_per_formula_unit": 22.17, "formation_energy_with_spin_orbit_eV_per_atom": -0.118, "band_gap_with_spin_orbit_eV": 0.0, "states_at_fermi_level_with_spin_orbit_per_eV_per_atom": 0.58, "dimensions_of_bonding": 3, "is_polar": false, "nearest_neighbours_Å": {"Fe–Ni": 2.46, "Ni–Ni": 2.46, "Ni–Sn": 2.52}, "neighbours": {"Fe1 and Fe2": "12 Ni at 2.46 to 2.52 Å [cuboctahedron]", "Ni1": "4 Sn at 2.52 Å and 8 Ni at 2.64 Å [cuboctahedron]", "Ni2 and Ni4": "8 Ni at 2.48 to 2.52 Å and 4 Fe at 2.49 to 2.52 Å [cuboctahedron]", "Ni3": "8 Ni (4 at 2.46 and 4 at 2.49 Å) and 4 Fe at 2.52 Å [cuboctahedron]", "Ni5": "8 Ni (2 at 2.46, 4 at 2.52 and 2 at 2.64 Å), 2 Fe at 2.46 Å and 2 Sn at 2.64 Å [cuboctahedron]", "Ni6": "4 Fe (2 at 2.48 and 2 at 2.49 Å) and 8 Ni (2 at 2.48, 2 at 2.49 and 4 at 2.52 Å) [cuboctahedron]", "Sn": "12 Ni (4 at 2.52 and 8 at 2.64 Å) [cuboctahedron]"}, "shortest_distances_of_other_pairs_Å": {"Fe–Fe": 3.46, "Sn–Sn": 3.56, "Fe–Sn": 3.65}, "lowest_mixture_of_other_formulas": [{"formula": "FeNi3", "space_group": "Pm-3m", "share_of_atoms": 0.74, "formation_energy_eV_per_atom": -0.13, "structure_is_from": "the Materials Project"}, {"formula": "FeNi8", "space_group": "I4/mmm", "share_of_atoms": 0.135, "formation_energy_eV_per_atom": -0.06, "structure_is_from": "Alexandria"}, {"formula": "Ni3Sn2", "space_group": "Pnma", "share_of_atoms": 0.125, "formation_energy_eV_per_atom": -0.215, "structure_is_from": "the Materials Project"}], "energy_above_that_mixture_meV_per_atom": 13}, "notes_on_the_results": {"notes": ["The formation energy is relative to ferromagnetic bcc Fe, ferromagnetic fcc Ni and grey Sn.", "The relaxed crystal is itself among the listed phases, one from Alexandria.", "The magnetic order is undecided, since the lowest states are too close to rank with confidence."]}, "run_times": {"relaxation_and_ground_state": ["The learned potential PET-OMat, first guess at the structure, which DFT may not use (20 atoms): 8 s on 4 vCPUs (AMD EPYC).", "r²SCAN single point, 23 runs: from 9 s (20 atoms, 256 k-points, light settings) to 13 min (40 atoms, 484 k-points, spin-polarised) on 4 vCPUs, summing to 84 min.", "r²SCAN single point, 3 runs (spin-polarised): from 5 s (20 atoms, 1,014 k-points) to 6 s (40 atoms, 128 k-points, light settings) on one H100 GPU, summing to 16 s.", "r²SCAN single point, 7 runs (spin-polarised, light settings): from 28 s (20 atoms, 256 k-points) to 89 s (80 atoms, 64 k-points) on 16 vCPUs (AMD EPYC), summing to 8.3 min.", "r²SCAN relaxation (20 atoms, 256 k-points, spin-polarised, 5 steps): 2.1 min on 4 vCPUs (Intel Xeon Platinum 8488C).", "r²SCAN single point with band energies (20 atoms, 968 k-points, bands at 124 k-points, spin-polarised): 3.0 min on 4 vCPUs (AMD EPYC 9R45).", "r²SCAN single point with density of states (20 atoms, 98 k-points, 784-point k-mesh for the density of states, spin-polarised): 74 s on 4 vCPUs (AMD EPYC).", "r²SCAN+SOC single point with density of states (20 atoms, 98 k-points, 784-point k-mesh for the density of states): 5.5 min on 4 vCPUs (Intel Xeon 6975P-C).", "Together these used 8.6 vCPU-hours and 16 s of an H100."]}}